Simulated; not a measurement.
{"formula": "Fe3(SO4)2(OH)5·2H2O", "space_group": "P1", "property": "refractive index and optical absorption", "method": {"name": "r²SCAN+U+rVV10 by independent particles, moved to HSE06's gap, without excitons, local fields, phonons or spin–orbit coupling", "program": "dft", "known_error": "We have no test on magnets, and in our tests on 54 other crystals with direct gaps over 1.2 eV, it missed the refractive index measured below the gap by 3% on average."}, "notes": ["In a magnet one shift for all transitions is crude, and those within an ion's own shell, which colour many such crystals, are missing. Local fields would lower the index and the absorption most for light polarised perpendicular to its layers. In our tests on four layered semiconductors, that index less the one within the layers was 0.2 to 0.6 too high, so a large birefringence may be half the real one, and a small one many times too small or of the wrong sign.", "The onsets share the error of HSE06's gap. In our tests on 44 magnetic insulators of 3d metals, HSE06 missed the measured gap, mostly an edge of absorption, by 0.7 eV on average, and was usually too wide.", "The remaining notes are on the crystal's structure and ground state.", "In our tests on oxides, the gap in r²SCAN with a U missed measured ones by 0.5 eV on average, and was about as often too wide as too narrow.", "r²SCAN+U+rVV10 can choose the wrong magnetic order, or give one to a crystal that really has none."], "caution": "The crystal's structure or ground state is in some doubt; see the notes after the results.", "structure": {"cell": {"a": 6.964, "b": 7.007, "c": 7.072, "alpha": 64.18, "beta": 63.08, "gamma": 62.95}, "sites": [["Fe", "1a", 0, 0, 0], ["Fe", "1a", 0.0041, 0.5253, 0.4784], ["Fe", "1a", 0.4943, 0.0137, 0.4959], ["H", "1a", 0.1299, 0.9594, 0.4499], ["H", "1a", 0.2932, 0.6988, 0.1731], ["H", "1a", 0.3017, 0.3109, 0.216], ["H", "1a", 0.3089, 0.7356, 0.7949], ["H", "1a", 0.6833, 0.2991, 0.1835], ["H", "1a", 0.7037, 0.3233, 0.7927], ["H", "1a", 0.7687, 0.7843, 0.7002], ["H", "1a", 0.901, 0.0921, 0.3944], ["H", "1a", 0.9079, 0.1582, 0.6356], ["S", "1a", 0.2985, 0.3269, 0.8059], ["S", "1a", 0.6772, 0.7002, 0.191], ["O", "1a", 0.1264, 0.7466, 0.2198], ["O", "1a", 0.1565, 0.1916, 0.9928], ["O", "1a", 0.157, 0.5156, 0.6701], ["O", "1a", 0.2564, 0.8988, 0.7557], ["O", "1a", 0.2647, 0.2807, 0.3747], ["O", "1a", 0.3867, 0.415, 0.8931], ["O", "1a", 0.4826, 0.8435, 0.3303], ["O", "1a", 0.4935, 0.1856, 0.6672], ["O", "1a", 0.5901, 0.6075, 0.1092], ["O", "1a", 0.7313, 0.7463, 0.607], ["O", "1a", 0.7369, 0.1354, 0.2299], ["O", "1a", 0.8152, 0.8388, 0.002], ["O", "1a", 0.821, 0.5154, 0.3263], ["O", "1a", 0.8702, 0.2592, 0.7382], ["O", "1a", 0.9675, 0.0236, 0.514]], "relaxed_in": "r²SCAN+U+rVV10 (U = 2.5 eV on Fe)", "starting_structure": "a calculated one from the Materials Cloud three-dimensional crystals database, as copied in the data set Massive Atomic Diversity"}, "values": {"refractive_index_at_long_wavelengths": 1.77, "electronic_permittivity": 3.12, "refractive_index_at_589_nm": 1.81, "refractive_index_at_589_nm_by_polarisation": {"at 31° from b": 1.78, "at 43° from c": 1.8, "at 57° from a": 1.85}, "birefringence_at_long_wavelengths": 0.057, "birefringence_at_589_nm": 0.071, "abbe_number": 23, "onset_of_direct_absorption_at_1_per_μm_eV": 3.81, "onset_above_band_gap_eV": 0.08, "onset_of_direct_absorption_at_10_per_μm_eV": 4.23, "direct_absorption_at_589_nm_per_μm": 0, "efficiency_of_an_ideal_solar_cell_0.5_μm_thick_by_direct_absorption_percent": 0.3}, "measured": ["Measured on Fe6S4O21(H2O)9 (borgstroemite, R-3m): refractive index 1.816 (at 589 nm, single tabulated value)."], "ground_state": {"method": "r²SCAN+U+rVV10", "program": "dft", "energy_above_hull_meV_per_atom": 0, "magnetic_order": "antiferromagnetic"}, "notes_on_the_results": {"notes": ["Every transition is moved up by 1.09 eV, which makes the least direct gap 3.75 eV, as in HSE06. The band gap in HSE06 is 3.72 eV, and without phonons nothing is absorbed between the two.", "The transition across r²SCAN+U+rVV10's least direct gap is forbidden or nearly so: its Kane energy 2|p|²/m is under 0.01 eV. No transition at that point up to 3.0 eV higher has a mean Kane energy of 1 eV.", "Some polarisation reaches 1 per μm at 3.78 eV, and at 4.10 eV all of them do, a spread of 0.32 eV. The first polarisation lies at 53° from c and the last at 35° from a, 87° apart.", "Up to 11 eV, the mean ε₂, smoothed, has peaks of 2.2 at 4.9 eV, 2.1 at 5.7 eV and 1.2 at 7.4 eV.", "The remaining notes are on the crystal's structure and ground state.", "The crystal's relaxation began in space group R3m with 29 atoms in the primitive cell, and didn't keep that symmetry.", "In rougher runs, whose k-points may differ, another magnetic order has nearly the lowest one's energy, and a gap in r²SCAN+U+rVV10 that is about 0.3 eV narrower."]}, "run_times": {"this_property": ["HSE06 single point with band energies (58 atoms, 18 k-points, bands at 6 k-points, spin-polarised): 1.8 min on 32 vCPUs (AMD EPYC).", "r²SCAN+U+rVV10 single point with independent-particle optics, 2 runs (58 atoms, 90 k-points, spin-polarised): 5.0 min (1 k-point for the optics, 109 empty bands) and 48 min (163 empty bands) on 16 vCPUs (AMD EPYC).", "Together these used 15 vCPU-hours."]}}